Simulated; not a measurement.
{"formula": "AuSnPSe3", "space_group": "P-1", "property": "relaxed structure and formation energy", "method": {"name": "r²SCAN+rVV10", "program": "dft", "known_error": "On layered crystals in our tests, it missed measured formation enthalpies by 0.08 eV per atom and volumes by 1.9% on average. Its competing phases and elements may have used any of our builds. Put on one zero, their energies agreed within 0.13 meV per atom in nine of ten, but about one magnetic run in fifty ended in another state."}, "notes": ["A learned potential took the relaxation's first steps, and DFT finished it. No distortion of lower symmetry was looked for, except any that an order of spins or orbitals brings, so the crystal may be unstable against one.", "The values with spin–orbit coupling rest on a further run, with no atom moved. All the others leave it out.", "The hull is built from a list of measured and predicted phases of these elements, in the same method. Most of those were relaxed by a learned potential and then loosely by DFT, which in a few left the potential's cell as it was.", "In our tests the cohesive energies of 22 transition metals missed by 0.4 eV per atom on average, and a compound carries its elements' errors in proportion.", "A label such as Se1 counts that element's sites, in the structure's order.", "Our list of phases has no other structure of this formula, so none was compared."], "caution": "Some of these results are doubtful; see the notes after them.", "structure": {"cell": {"a": 6.771, "b": 6.832, "c": 8.437, "alpha": 69.28, "beta": 89.81, "gamma": 63.37}, "sites": [["Au", "2i", 0.1391, 0.313, 0.4333], ["Sn", "2i", 0.3002, 0.5968, 0.6903], ["P", "2i", 0.1244, 0.8976, 0.1644], ["Se", "2i", 0.2019, 0.0369, 0.7357], ["Se", "2i", 0.2524, 0.5195, 0.1696], ["Se", "2i", 0.3754, 0.8347, 0.3809]], "relaxed_in": "r²SCAN+rVV10", "before_relaxation": {"source": "a calculated one from the Alexandria database", "space_group": "P-1", "cell": {"a": 6.928, "b": 7.202, "c": 8.764, "alpha": 67.74, "beta": 87.19, "gamma": 61.39}, "sites": [["Au", "2i", 0.1451, 0.3137, 0.4357], ["Sn", "2i", 0.2935, 0.6078, 0.6778], ["P", "2i", 0.1303, 0.8937, 0.1704], ["Se", "2i", 0.1978, 0.0315, 0.7274], ["Se", "2i", 0.2623, 0.523, 0.182], ["Se", "2i", 0.378, 0.834, 0.3731]]}}, "values": {"formation_energy_eV_per_atom": -0.15, "energy_above_hull_meV_per_atom": 133, "cohesive_energy_eV_per_atom": 3.3, "band_gap_eV": 0.74, "gap_is_direct": false, "least_direct_gap_eV": 1.1, "density_g_per_cm3": 6.04, "volume_Å3_per_atom": 26.72, "magnetic_order": "none", "formation_energy_with_spin_orbit_eV_per_atom": -0.14, "band_gap_with_spin_orbit_eV": 0.7, "least_direct_gap_with_spin_orbit_eV": 1.05, "dimensions_of_bonding": 2, "is_polar": false, "nearest_neighbours_Å": {"P–Se": 2.27, "Au–Se": 2.48, "Sn–Se": 2.73}, "neighbours": {"Au": "4 Se (2 at 2.48 to 2.50 and 2 at 3.12 to 3.20 Å, the nearest two 155° apart), 1 Sn at 2.87 Å and 1 Au at 3.01 Å [AuSe₄, all to one side, with angles of 72 to 155°; 1 more Se at 3.67 Å]", "Sn": "4 Se at 2.73 to 3.05 Å and 1 Au at 2.87 Å [SnSe₄, all to one side, with angles of 74 to 150°]", "P": "3 Se (1 at 2.27, 1 at 2.28 and 1 at 2.31 Å)", "Se1": "1 P at 2.27 Å, 1 Au at 2.48 Å (P–Se–Au 112°) and 1 Sn at 2.94 Å", "Se2": "1 P at 2.31 Å, 1 Au at 2.50 Å (P–Se–Au 104°) and 1 Sn at 2.90 Å", "Se3": "1 P at 2.28 Å, 2 Sn at 2.73 and 3.05 Å and 2 Au at 3.12 and 3.20 Å"}, "lowest_mixture_of_other_formulas": [{"formula": "SnSe2", "space_group": "P-3m1", "share_of_atoms": 0.438, "formation_energy_eV_per_atom": -0.443, "structure_is_from": "the Materials Project"}, {"formula": "Au2P3", "space_group": "C2/m", "share_of_atoms": 0.208, "formation_energy_eV_per_atom": -0.143, "structure_is_from": "the Materials Project"}, {"formula": "SnP2Se6", "space_group": "R3", "share_of_atoms": 0.188, "formation_energy_eV_per_atom": -0.235, "structure_is_by_analogy": true}, {"formula": "AuSe", "space_group": "C2/m", "share_of_atoms": 0.167, "formation_energy_eV_per_atom": -0.088, "structure_is_from": "the Materials Project"}], "energy_above_that_mixture_meV_per_atom": 133}, "notes_on_the_results": {"notes": ["Through its 4 Se, Au shares edges with 1 Au and 2 Sn, and corners with 2 Sn and 4 P. Through its 4 Se, Sn shares edges with 2 Au, 1 Sn and 1 P, and corners with 2 Au and 2 P. Through its 3 Se, P shares an edge with 1 Sn, and corners with 4 Au and 2 Sn.", "The strongest bonds, judged by their lengths, form layers, and the shortest contact between those is P–P at 2.77 Å.", "The formation energy is relative to fcc Au, grey Sn, black P (measured enthalpies usually start from red P or else from white P, which lies higher) and trigonal Se.", "No moments survive from a start with parallel spins.", "The band gap is indirect, from a point near k = (0.5, 0.44, −0.04) to a point near k = (0.53, 0.42, 0.43). The least direct gap lies at a point near k = (0.52, 0.39, 0.4). Here k is in the reciprocal axes of the conventional cell.", "At its size, the gap in r²SCAN+rVV10 is typically 20 to 40% too narrow, by our tests, and can be under half the real one."]}, "run_times": {"relaxation_and_ground_state": ["The learned potential PET-MAD, first guess at the structure, which DFT may not use (12 atoms): 17 s on 4 vCPUs (AMD EPYC).", "r²SCAN+rVV10 single point, 2 runs (12 atoms): 12 s (32 k-points, spin-polarised) and 14 s (144 k-points) on 16 vCPUs (AMD EPYC).", "r²SCAN+rVV10 single point (12 atoms, 48 k-points): 16 s on 4 vCPUs (AMD EPYC).", "r²SCAN+rVV10 relaxation, 3 runs (12 atoms): from 16 s (140 k-points, 2 steps) to 52 s (60 k-points, 15 steps) on 16 vCPUs (AMD EPYC), summing to 91 s.", "r²SCAN+rVV10 single point with band energies, 4 runs (12 atoms, 80 k-points): from 11 s (bands at 30 k-points) to 20 s (bands at 198 k-points) on 16 vCPUs (AMD EPYC), summing to 58 s.", "r²SCAN+rVV10+SOC single point with band energies (12 atoms, 48 k-points, bands at 16 k-points): 23 s on 16 vCPUs (AMD EPYC).", "Together these used 55 vCPU-minutes."]}}